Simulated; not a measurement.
{"title": "Selective deposition: binding and first reactions of Hf(NEtMe)₄ [tetrakis(ethylmethylamido)hafnium] on β-Si₃N₄(0001) with 6.0 OH and 6.0 NH per nm²", "notation": "A star marks what is bound to the surface. NEtMe is ethylmethylamido.", "series": [{"series": "Selective deposition: Hf(NEtMe)₄ [tetrakis(ethylmethylamido)hafnium] on each surface", "what_changes": "the surface"}, {"series": "Selective deposition: each precursor on β-Si₃N₄(0001) with 6.0 OH and 6.0 NH per nm²", "what_changes": "the precursor"}], "method": {"slab": "The slab was cut from the bulk crystal, with five atomic planes. Its lowest layers are held at the bulk's places, and their cut bonds are capped with H. Its top was annealed with the learned potential PET-MAD-S 1.6, and r²SCAN+rVV10 then chose among several forms. For this record DFT relaxed all but the 60 held atoms of the slab's 150 (Si₄₅N₆₀H₃₆O₉), in a periodic cell of 13.16 by 13.16 Å at 120° (1.50 nm²) that is 30 Å high.", "dft": "Plane-wave PAW DFT, with a cutoff of 540 eV (around which the plane waves fade out), the Γ point alone, Gaussian smearing of 0.01 eV and a dipole correction. Each gas is one molecule in a box, at the same cutoff. Structures were converged on r²SCAN+rVV10's own forces, to 0.03 eV/Å unless a doubt says otherwise, by our optimiser, in which a learned potential only chooses the next point. Each energy is then a single point with a search for lower electronic states, magnetic ones included. The values in HSE06-D3(BJ), optB88-vdW, rev-vdW-DF2 and ωB97M-V are such single points on r²SCAN+rVV10's structures, and not those methods' own minima or saddles.", "search_for_poses": "Poses of the whole molecule were proposed by the learned potential PET-MAD-S 1.6.0 and another learned potential, from 240 starts and by brief heating. DFT relaxed 7 of the lowest. The bound state is the lowest that stayed whole, of those and of the reactions' own starts, and a lower one may exist.", "search_for_reactions": "The sorts of reaction were chosen by rule, from the molecule's groups and the face's sites. Each was searched with the potential PET-MAD (PET-MAD-S 1.6, learned from r²SCAN without spin), with D3(BJ) added, from many docked starts at a few sites of each kind and from the lowest poses, by climbing from half-made bonds and by driving them. A second search with a learned potential proposed further paths. DFT followed the likeliest paths of the likeliest sorts, going by their tops and by how firmly their products are held. A product is its own path's, and a lower one may lie at another site. No barrier was searched for between the gas, the bound state and a path's own start. A lower path, or another reaction altogether, may exist.", "warnings": "The optimiser's points go through the program's interface for dynamics, which can warn of a trajectory's energy whenever the search jumps to an unrelated structure. A real change of electronic state at a given structure shows against its single point, and is then listed as a doubt.", "states": "All of these are r²SCAN+rVV10's, unless a key names another method. An atom's number is its place in the cell, and a bonded neighbour is any atom within about 1.3 times the sum of the covalent radii, which at a saddle can be a mere contact. Energies count from the surface before the step, with any arriving gas far away. An imaginary wavenumber is from DFT's curvature along a direction that the optimiser's model gave, so its size is a lower limit. A slab's gap and edges are those of the whole thin slab at its k-points, surface states and underside included, so they aren't the material's own. Where a molecule has no bound empty level, its LUMO is a state of its box. The dipole is the whole cell's, and is positive where its positive end is on top. Positions are those of the molecule and the atoms that hold it, with the vacuum along +z."}, "known_errors": ["This method's transition states missed our check against measurements: r²SCAN+rVV10 put 18 of 19, mostly of small molecules on silicon and metals, lower against the gas than experiments do, and was off by 0.38 eV on average (76% of their mean size, or 3.7 decades in a rate at 250 °C), and rev-vdW-DF2 by 0.30 eV (59%). A second check judged r²SCAN+rVV10's mean errors by pass marks that we fixed beforehand. Its measurements are mostly of small molecules, and its desorptions mostly of weakly bound ones, near 200 K. The 55 free-energy barriers to desorption from metals were 22% off, mostly too high, which passes, but is no better than guessing one value for all (rev-vdW-DF2 was 30% off, mostly too low, and misses). Without Au and Ag r²SCAN+rVV10's error is 32%, which would miss. The 31 on bare oxides and graphite were 18% off, which passes (rev-vdW-DF2 was 29% off, and misses). The 20 prefactors of desorption were 1.5 decades off, mostly too high, which only just passes, but is no better than guessing one value for all. The 16 free-energy barriers to a first reaction on metals were 26% off, mostly too low, which misses (rev-vdW-DF2 was 26% off, mostly too low, and misses). The 14 free-energy barriers to a layer's decomposition on metals were 51% off, mostly too high, which misses, and is no better than guessing one value for all (rev-vdW-DF2 was 50% off, and misses). The worst was four times too high, in a perfect layer that left its fragments no free site, and 3 more layers gave no value. The 10 chances that a precursor reacts at a collision were 4.2 decades off, too high in 8, which misses, and is no better than guessing one value for all (rev-vdW-DF2 was 4.0 decades off, too high in 8, and misses). About half of those references are our estimates from the dose that saturates a face, whereas the calculation is for its best site. The 12 chances that H₂ or CH₄ reacts at a collision with a metal were 1.6 decades off, too high in 12, which passes (rev-vdW-DF2 was 1.0 decades off, too high in 10, and passes). The 43 full layers' densities were 27% off, which misses. On metals the outcome was right for 42 of 43 molecules that react on heating, and 18 of 27 that leave whole, which misses. Another 5 of its slowest cases hadn't ended. No rate was checked for a precursor of Mo, Ru or Hf, on a native oxide, or for any precursor on a layer.", "In r²SCAN+rVV10, 39 bound states moved by 0.02 eV on average (1% of the binding), and by 0.2 eV at most. The tops of 34 fastest reactions moved by 0.11 eV (11% of the barrier): four were lower by 0.1 to 0.5 eV, and three were higher, the worst by 0.8 and 1.2 eV. Once a slower reaction's top fell by 0.5 eV, which made it the fastest. Both searches share their potentials and their rules for sites, so they can miss the same path.", "Outside the rates, energies are electronic ones, extrapolated to no smearing, with no zero-point, thermal or entropy terms and no spin–orbit coupling. They hold for this slab and coverage, and the slab's size wasn't varied for this case.", "The face is one ideal slab, without steps, defects or impurities other than any that its description names, and it carries one such molecule in each cell.", "These are calculated steps on ideal slabs, and no forecast of whether or where a film grows, even where the methods agree. A rule that we built on such steps called 22 of 50 published cases of selective deposition rightly (44%), where always saying “no selectivity” gets 25.", "The hydroxylated Si₃N₄ slab isn't in its lowest form. The values here count from the slab as it was prepared, unless they say otherwise."], "binding": {"value": {"quantity": "adsorption energy, which is negative where it binds. With its sign turned it's the barrier to desorption, if none lies in the way of adsorption", "eV": {"r²SCAN+rVV10": -1.12, "HSE06-D3(BJ)": -1.2, "optB88-vdW": -1.36, "rev-vdW-DF2": -1.01, "ωB97M-V": -1.12}, "agreement": "The slab's 5 methods with dispersion agree on the sign, and span 0.35 eV, or 31% of r²SCAN+rVV10's value."}, "relaxed_poses_above_the_lowest_in_r²SCAN+rVV10_eV": "0.00 (it reacted), 0.07 (it reacted), 0.09 (it reacted), 0.21, 0.53, 0.57, 0.59. These are the relaxations' own energies, before any search for a lower magnetic state.", "held_by": "1 hydrogen bond between its N and the face's H", "shortest_distances_Å": {"its N to the face's H": 1.57}, "its_most_stretched_bond": "Hf–N, by 4%", "states": {"the surface alone": {"bonded_neighbours_Å": {"H149": "O146 0.97"}, "bader_charges_e": {"H149": 0.61}, "gap_eV": {"r²SCAN+rVV10": 4.69, "HSE06-D3(BJ)": 5.07}, "band_edges_from_the_vacuum_eV": {"r²SCAN+rVV10": {"highest_filled": -6.61, "lowest_empty": -1.92}, "HSE06-D3(BJ)": {"highest_filled": -7.25, "lowest_empty": -2.17}}, "dipole_e_Å": -1.2}, "the free molecule": {"bonded_neighbours_Å": {"Hf151": "N166 2.03, N154 2.04, N190 2.05, N178 2.05", "N190": "C189 1.45, C191 1.45, Hf151 2.05", "C191": "H199 1.09, H198 1.10, H197 1.10, N190 1.45"}, "bader_charges_e": {"Hf151": 2.41, "N190": -1.27, "C191": 0.39}, "homo_lumo_gap_eV": {"r²SCAN+rVV10": 4.32, "HSE06-D3(BJ)": 4.78}}, "the bound molecule": {"bonded_neighbours_Å": {"H149": "O146 1.05", "Hf151": "N166 2.02, N154 2.03, N178 2.03, N190 2.13, C165 2.86", "N190": "C191 1.47, C189 1.47, Hf151 2.13", "C191": "H198 1.09, H197 1.10, H199 1.10, N190 1.47"}, "bader_charges_e": {"H149": 0.61, "Hf151": 2.39, "N190": -1.26, "C191": 0.34, "sum over the atoms from the gas": 0.13}, "gap_eV": {"r²SCAN+rVV10": 3.77, "HSE06-D3(BJ)": 4.1}, "dipole_e_Å": -0.45}}, "vibrations": {"method": "r²SCAN+rVV10, harmonic, with imaginary wavenumbers written as negative", "moving_atoms": "C12H33HfN4", "zero_point_energy_less_the_reactants_eV": 0.03, "wavenumbers_per_cm": [3129, 3114, 3110, 3102, 3099, 3097, 3096, 3091, 3090, 3066, 3062, 3047, 3039, 3036, 3029, 3024, 3017, 3017, 3009, 3001, 2990, 2988, 2964, 2960, 2956, 2944, 2940, 2939, 2936, 2931, 2929, 2903, 2119, 1510, 1506, 1503, 1503, 1500, 1499, 1496, 1494, 1491, 1488, 1485, 1483, 1480, 1477, 1476, 1472, 1469, 1467, 1461, 1459, 1446, 1438, 1437, 1436, 1401, 1388, 1386, 1383, 1378, 1374, 1367, 1365, 1342, 1333, 1324, 1300, 1275, 1235, 1233, 1232, 1209, 1177, 1172, 1165, 1164, 1136, 1131, 1129, 1125, 1109, 1099, 1097, 1095, 1079, 1069, 1068, 1067, 1061, 1021, 1005, 996, 990, 893, 887, 868, 865, 806, 798, 793, 788, 577, 571, 565, 493, 435, 423, 415, 394, 333, 305, 301, 299, 291, 289, 273, 265, 250, 240, 224, 219, 215, 210, 197, 179, 173, 163, 155, 154, 136, 133, 122, 114, 112, 108, 98, 96, 89, 77, 74, 66, 52, 45, 39, 27, 25, 16, 13]}, "positions_Å": "O146 6.69 1.26 14.28; H149 7.00 1.48 15.25; Hf151 8.94 1.90 17.71; C152 12.19 4.32 17.37; C153 11.02 3.90 16.50; N154 9.76 3.69 17.21; C155 9.22 4.94 17.73; H156 12.03 5.29 17.83; H157 12.36 3.59 18.17; H158 13.10 4.38 16.77; H159 11.26 2.97 15.98; H160 10.86 4.66 15.72; H161 8.25 4.76 18.21; H162 9.86 5.40 18.49; H163 9.06 5.66 16.92; C164 12.74 0.66 17.33; C165 11.46 0.61 18.15; N166 10.23 0.39 17.39; C167 10.19 -0.88 16.71; H168 12.69 1.44 16.56; H169 12.93 -0.29 16.83; H170 13.59 0.88 17.97; H171 11.56 -0.16 18.93; H172 11.35 1.56 18.70; H173 10.99 -0.98 15.96; H174 9.25 -1.01 16.18; H175 10.30 -1.72 17.41; C176 10.00 1.70 21.67; C177 9.06 1.00 20.70; N178 8.48 1.87 19.69; C179 7.52 2.81 20.24; H180 9.48 2.46 22.25; H181 10.82 2.19 21.13; H182 10.43 0.99 22.37; H183 9.61 0.20 20.19; H184 8.25 0.51 21.26; H185 6.99 3.33 19.44; H186 7.97 3.58 20.88; H187 6.76 2.28 20.84; C188 6.64 -0.45 17.36; C189 6.05 0.95 17.26; N190 7.04 1.92 16.76; C191 6.39 3.22 16.55; H192 5.90 -1.16 17.73; H193 7.49 -0.48 18.07; H194 7.00 -0.80 16.39; H195 5.66 1.27 18.23; H196 5.19 0.93 16.57; H197 5.56 3.13 15.84; H198 7.10 3.95 16.17; H199 5.96 3.62 17.48"}, "reactions": [{"sort": "exchange of its NEtMe with the face's O–H", "equation": "O–H* + Hf(NEtMe)₄ → O–Hf(NEtMe)₃* + HNEtMe", "reacting_bonds": {"where_the_path's_search_began": "at an OH bonded to one Si, with that group's own hydrogen", "bonds_to_form": ["H144–N190", "Hf151–O141"], "bonds_to_break": ["O141–H144"], "bonds_free_to_break_or_stay": ["Hf151–N190"]}, "outcome": "No barrier was found along this path. DFT followed it downhill to the reacted state. It starts 0.56 eV below the reactants apart, with the gas's nearest atom 2.4 Å from one of the surface's. That took a rough scan of the bonds' lengths out of a shallow minimum, which rose by no more than 0.01 eV.", "values": [{"quantity": "reaction energy with all the products on the surface, from the reactants apart", "eV": {"r²SCAN+rVV10": -1.82, "HSE06-D3(BJ)": -1.82, "optB88-vdW": -1.96, "rev-vdW-DF2": -1.53, "ωB97M-V": -1.98}, "agreement": "The slab's 5 methods with dispersion agree on the sign, and span 0.45 eV, or 25% of r²SCAN+rVV10's value."}, {"quantity": "reaction energy with the by-product in the gas, from the reactants apart", "eV": {"r²SCAN+rVV10": -1.63, "HSE06-D3(BJ)": -1.8, "optB88-vdW": -1.75, "rev-vdW-DF2": -1.5, "ωB97M-V": -1.71}, "agreement": "The slab's 5 methods with dispersion agree on the sign, and span 0.30 eV, or 18% of r²SCAN+rVV10's value."}, {"quantity": "desorption energy of the by-product, which includes the surface's relaxation afterwards, with no barrier searched for", "eV": {"r²SCAN+rVV10": 0.19, "HSE06-D3(BJ)": 0.02, "optB88-vdW": 0.21, "rev-vdW-DF2": 0.02, "ωB97M-V": 0.27}, "agreement": "The slab's 5 methods with dispersion agree on the sign, and span 0.25 eV, or 132% of r²SCAN+rVV10's value."}], "states": [{"state": "the path's start", "is": "no minimum, but the point from which DFT's free relaxation began, as the potential's search placed it", "energy_eV": -0.56, "lengths_Å": {"H144–N190": 2.39, "Hf151–O141": 4.46, "O141–H144": 0.98, "Hf151–N190": 2.11}}, {"state": "the path's end", "is": "a minimum", "energy_eV": -1.82, "lengths_Å": {"H144–N190": 1.02, "Hf151–O141": 2.23, "O141–H144": 2.42, "Hf151–N190": 2.42}, "bonded_neighbours_Å": {"O141": "Si90 1.60, Hf151 2.23", "H144": "N190 1.02", "Hf151": "N178 2.01, N154 2.01, N166 2.08, N190 2.42, O141 2.23, C179 2.77", "N190": "H144 1.02, C191 1.48, C189 1.49, Hf151 2.42"}, "bader_charges_e": {"O141": -1.6, "H144": 0.39, "Hf151": 2.46, "N190": -1.11}, "gap_eV": {"r²SCAN+rVV10": 3.45, "HSE06-D3(BJ)": 3.79}, "dipole_e_Å": -0.64}, {"state": "the surface after the step", "is": "a minimum", "lengths_Å": {"Hf151–O141": 2.02}, "bonded_neighbours_Å": {"O141": "Si90 1.61, Hf151 2.02", "Hf151": "N166 2.01, N178 2.02, N154 2.02, O141 2.02, C179 2.83, C167 2.83, C153 2.86"}, "bader_charges_e": {"O141": -1.56, "Hf151": 2.43}, "gap_eV": {"r²SCAN+rVV10": 3.99, "HSE06-D3(BJ)": 4.35}, "band_edges_from_the_vacuum_eV": {"r²SCAN+rVV10": {"highest_filled": -5.26, "lowest_empty": -1.27}, "HSE06-D3(BJ)": {"highest_filled": -5.88, "lowest_empty": -1.53}}, "dipole_e_Å": -0.66}, {"state": "the leaving gas", "is": "a molecule of C₃H₉N", "lengths_Å": {"H144–N190": 1.01}, "bonded_neighbours_Å": {"H144": "N190 1.01", "N190": "H144 1.01, C191 1.45, C189 1.45"}, "bader_charges_e": {"H144": 0.33, "N190": -1.03}, "homo_lumo_gap_eV": {"r²SCAN+rVV10": 5.15, "HSE06-D3(BJ)": 5.6}}], "positions_Å": {"the surface after the step": "Si90 -2.68 7.84 13.04; O141 -2.25 8.70 14.32; Hf151 -2.09 8.72 16.33; C152 1.24 7.57 18.00; C153 0.43 7.42 16.72; N154 -0.99 7.13 16.92; C155 -1.24 5.84 17.53; H156 0.78 8.31 18.67; H157 1.30 6.63 18.54; H158 2.25 7.90 17.77; H159 0.88 6.64 16.09; H160 0.51 8.35 16.14; H161 -2.31 5.63 17.55; H162 -0.74 5.04 16.98; H163 -0.89 5.80 18.57; C164 -5.30 8.98 19.14; C165 -4.88 9.47 17.76; N166 -3.95 8.60 17.08; C167 -4.50 7.30 16.74; H168 -4.42 8.84 19.78; H169 -5.83 8.03 19.09; H170 -5.96 9.70 19.62; H171 -5.78 9.60 17.14; H172 -4.42 10.46 17.86; H173 -4.70 6.67 17.61; H174 -3.81 6.73 16.10; H175 -5.43 7.40 16.16; C176 -0.03 11.49 18.72; C177 0.03 11.00 17.28; N178 -1.24 10.49 16.79; C179 -2.21 11.54 16.49; H180 -0.33 10.68 19.39; H181 -0.74 12.31 18.84; H182 0.95 11.85 19.04; H183 0.37 11.81 16.63; H184 0.78 10.20 17.20; H185 -3.12 11.12 16.04; H186 -1.80 12.26 15.77; H187 -2.53 12.10 17.37"}}], "other_sorts_that_were_searched": [{"sort": "exchange of its NEtMe with the face's N–H", "equation": "N–H* + Hf(NEtMe)₄ → N–Hf(NEtMe)₃* + HNEtMe", "outcome": "The potential ranked it behind those above, so DFT didn't follow it."}], "rates": {"about": "Rates are by transition-state theory, from each named method's energies on r²SCAN+rVV10's structures, with a value for each temperature. The spread is the range of the methods' logarithms. rev-vdW-DF2 and optB88-vdW are close kin, so their agreement shows little. Gases are ideal, with their translation, rigid rotation, symmetry number and spin. Calculated vibrations are r²SCAN+rVV10's harmonic ones, of the whole molecule and of the surface's light atoms that it engages. A small imaginary one counts as real, and any under 50 cm⁻¹ is raised to that. Every site is taken to cover 0.2 nm², to match the calculated one, to ignore its neighbours and to trap each molecule that strikes it while it's empty. Desorption follows from that by detailed balance. “At once” marks a constant over kT/h, about 10¹³ s⁻¹, where this theory fails and no spread is given. A reaction's rate is how fast an unreacted site is converted for good, if that were its only reaction. A product can fall back until its by-product leaves, or until a further step uses it up, which is assumed to take a second. Only the time that a site spends unreacted is counted, so a rate can exceed that step's. A reaction with no barrier, whose product lies below the bound molecule, is taken straight from the gas, with no wait as that molecule, so its rate is an upper limit. The rate includes the wait for a molecule, so it can't exceed the collisions, and methods that all reach that limit may still differ on the barrier. Tunnelling, other conformers and a weakly bound molecule's free gliding are left out, so the spread isn't the whole error. These are single steps on an ideal face, and not rates of growth.", "celsius": [150, 250, 350, 450], "gas_pressure_Pa": 10, "log10_collisions_with_a_site_per_second": [4.1, 4.1, 4.0, 4.0], "the_whole_molecule": {"vibrations": "calculated", "entropy_of_adsorption_J_per_mol_K_at_250_C_and_1_bar": -238, "desorption": {"log10_prefactor_per_second_at_250_C": 20.3, "arrhenius_activation_energy_eV_at_250_C": {"r²SCAN+rVV10": 1.03, "rev-vdW-DF2": 0.92, "optB88-vdW": 1.27, "HSE06-D3(BJ)": 1.11, "ωB97M-V": 1.03}, "log10_rate_constant_per_second": {"r²SCAN+rVV10": [8.0, 10.3, 11.9, 13.0], "rev-vdW-DF2": [9.3, 11.5, 12.9, "at once"], "optB88-vdW": [5.1, 8.0, 10.0, 11.4], "HSE06-D3(BJ)": [7.1, 9.6, 11.3, 12.5], "ωB97M-V": [8.0, 10.4, 11.9, 13.1], "spread": [4.2, 3.5, 2.9, null]}}, "log10_share_of_sites_taken_if_it_did_not_react": {"r²SCAN+rVV10": [-3.9, -6.3, -7.9, -9.1], "rev-vdW-DF2": [-5.2, -7.4, -8.8, -9.9], "optB88-vdW": [-1.0, -4.0, -5.9, -7.4], "HSE06-D3(BJ)": [-3.0, -5.6, -7.3, -8.5], "ωB97M-V": [-3.9, -6.3, -7.9, -9.1], "spread": [4.2, 3.4, 2.9, 2.5]}}, "reactions": [{"equation": "O–H* + Hf(NEtMe)₄ → O–Hf(NEtMe)₃* + HNEtMe", "note": "No barrier was found on the path to its product, so its rate is an upper limit.", "vibrations": "calculated", "desorption_of_its_by_product": "at once", "log10_chance_that_a_colliding_molecule_reacts_before_it_leaves": {"r²SCAN+rVV10": [0.0, 0.0, 0.0, 0.0], "rev-vdW-DF2": [0.0, 0.0, 0.0, -0.5], "optB88-vdW": [0.0, 0.0, 0.0, 0.0], "HSE06-D3(BJ)": [0.0, 0.0, 0.0, 0.0], "ωB97M-V": [0.0, 0.0, 0.0, 0.0], "spread": [0.0, 0.0, 0.0, 0.5]}, "log10_rate_per_site_per_second": {"r²SCAN+rVV10": [4.1, 4.1, 4.0, 4.0], "rev-vdW-DF2": [4.1, 4.1, 4.0, 3.5], "optB88-vdW": [4.1, 4.1, 4.0, 4.0], "HSE06-D3(BJ)": [4.1, 4.1, 4.0, 4.0], "ωB97M-V": [4.1, 4.1, 4.0, 4.0], "spread": [0.0, 0.0, 0.0, 0.5]}}]}, "notes_on_the_results": {"doubts": ["The crystal's own narrow channels run straight through the slab, to its held back. Its lowest empty level lies at its back."]}, "run_times": ["placing of the adsorbate's starts, by geometry alone: 12 s on 4 vCPUs (AMD EPYC).", "relaxations with a learned potential, and not DFT, 2 runs (199 atoms): 2 to 55 s each on one shared H100.", "anneals by molecular dynamics, and relaxations with a learned potential, and not DFT, 2 runs (186 to 199 atoms): 35 to 62 s each on one shared H100.", "search for poses with the learned potential PET-MAD-S 1.6.0 and D3 (199 atoms): 3,582 s on 16 vCPUs (AMD EPYC).", "r²SCAN+rVV10 relaxation, with the learned potential PET-MAD choosing the steps, 12 runs (150 to 199 atoms): 42 to 643 s each on 16 vCPUs (AMD EPYC, Intel Xeon).", "r²SCAN+rVV10 single point, with a search for lower electronic states, 8 runs (150 to 199 atoms): 46 to 464 s each on 16 vCPUs (AMD EPYC, Intel Xeon).", "r²SCAN+rVV10 relaxation of a molecule in the DFT code, with the learned potential PET-MAD choosing the steps (49 atoms): 53 s on 16 vCPUs (AMD EPYC).", "r²SCAN+rVV10 single point of a molecule in the DFT code, with a search for lower electronic states (49 atoms): 85 s on 16 vCPUs (AMD EPYC).", "search for the step's paths with the learned potential PET-MAD and D3(BJ), 2 runs (199 atoms): 10,921 to 21,576 s each on 16 vCPUs (AMD EPYC, Intel Xeon).", "first guesses at the step's saddles with the learned potential PET-MAD and D3(BJ), 2 runs (199 atoms): 1,516 to 1,982 s each on 16 vCPUs (AMD EPYC).", "searches for saddles and their ends with a learned potential, and not DFT, 6 runs (199 atoms): 38 to 694 s each on one shared H100.", "turning groups about their bonds, with no energies, 2 runs: 4 to 8 s each on 4 vCPUs (AMD EPYC).", "checks of the proposed structures with the learned potential PET-MAD and D3(BJ), 2 runs (199 atoms): 508 to 847 s each on 8 vCPUs (AMD EPYC).", "r²SCAN+rVV10 search for saddles and their ends in the DFT code, with the learned potential PET-MAD choosing the steps (199 atoms): 3,784 s on 32 vCPUs (Intel Xeon).", "r²SCAN+rVV10 relaxation of a molecule in the DFT code, with the learned potential PET-MAD choosing the steps (13 atoms): 55 s on 8 vCPUs (Intel Xeon).", "r²SCAN+rVV10 single point of a molecule in the DFT code, with a search for lower electronic states (13 atoms): 60 s on 8 vCPUs (Intel Xeon).", "rev-vdW-DF2 single point of a molecule in the DFT code, with a search for lower electronic states (49 atoms): 31 s on 16 vCPUs (AMD EPYC).", "optB88-vdW single point of a molecule in the DFT code, with a search for lower electronic states (49 atoms): 30 s on 16 vCPUs (AMD EPYC).", "HSE06-D3(BJ) single point of a molecule in the DFT code, with a search for lower electronic states (49 atoms): 14 s on one H200.", "ωB97M-V single point of a molecule in the DFT code, with a search for lower electronic states (49 atoms): 20 s on one H200.", "rev-vdW-DF2 single point of a molecule in the DFT code, with a search for lower electronic states (13 atoms): 33 s on 8 vCPUs (AMD EPYC).", "optB88-vdW single point of a molecule in the DFT code, with a search for lower electronic states (13 atoms): 33 s on 8 vCPUs (AMD EPYC).", "HSE06-D3(BJ) single point of a molecule in the DFT code, with a search for lower electronic states (13 atoms): 39 s on 8 vCPUs (AMD EPYC).", "ωB97M-V single point of a molecule in the DFT code, with a search for lower electronic states (13 atoms): 68 s on 8 vCPUs (AMD EPYC).", "rev-vdW-DF2 single point, with a search for lower electronic states, 2 runs (150 to 199 atoms): 41 to 227 s each on 16 vCPUs (AMD EPYC, Intel Xeon).", "optB88-vdW single point, with a search for lower electronic states, 2 runs (150 to 199 atoms): 40 to 71 s each on 16 vCPUs (AMD EPYC).", "HSE06-D3(BJ) single point, with a search for lower electronic states (150 atoms): 17 s on one H200.", "ωB97M-V single point, with a search for lower electronic states (150 atoms): 26 s on one H200.", "rev-vdW-DF2 single points on 2 structures in the DFT code, with a search for lower electronic states (199 atoms): 112 s on 16 vCPUs (AMD EPYC).", "optB88-vdW single points on 2 structures in the DFT code, with a search for lower electronic states (199 atoms): 240 s on 16 vCPUs (AMD EPYC).", "HSE06-D3(BJ) single points on 2 structures in the DFT code, with a search for lower electronic states (199 atoms): 768 s on 16 vCPUs (Intel Xeon).", "a run of the DFT code that needed more memory, 2 runs (199 atoms): 1,021 to 2,058 s each on 16 vCPUs (AMD EPYC).", "ωB97M-V single points on 2 structures in the DFT code, with a search for lower electronic states (199 atoms): 1,590 s on 32 vCPUs (Intel Xeon).", "r²SCAN+rVV10 force constants by finite differences in the DFT code, 15 runs (49 to 199 atoms): 84 to 3,676 s each on 16 vCPUs (AMD EPYC, Intel Xeon).", "HSE06-D3(BJ) single point, with a search for lower electronic states (199 atoms): 274 s on 16 vCPUs (AMD EPYC).", "ωB97M-V single point, with a search for lower electronic states (199 atoms): 857 s on 32 vCPUs (Intel Xeon).", "r²SCAN+rVV10 force constants by finite differences in the DFT code (13 atoms): 295 s on 8 vCPUs (AMD EPYC)."]}